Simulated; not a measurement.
{"film": "IrSi", "face": "IrSi(011)", "precursor": "IrCl3", "co_reactants": ["SiH3CH3"], "about": "A calculated cycle of thermal atomic layer deposition (ALD), in growth on one face of the film itself, so it says nothing of nucleation on another material. Its values are calculated, and use a measurement only where they say so. The precursor and the process may never have been tried, and volatility wasn't calculated. * marks an adsorbed species, (g) a gas and (s) a solid. Formulas show which atoms are joined, and no multiple bonds.", "caveat": "In rev-vdW-DF2's tests of this slab with Cl, CO and an adatom, a finer k-mesh than the energies' moved an energy of adsorption by up to 0.03 eV (1.6%), and more held layers by 0.07 eV (4.1%), where the percentages are of those energies' mean size.", "series": ["Thermal ALD on IrSi(011) with SiH3CH3, in which the metal's precursor changes", "Thermal ALD on IrSi(011) from IrCl3, in which the co-reactant changes", "Thermal ALD from IrCl3 and SiH3CH3, in which the film or its face changes"], "conditions": "IrCl3 at 10 Pa for 2 s, then SiH3CH3 at 100 Pa for 10 s, each followed by 5 s in vacuum. Single IrCl3 units are in equilibrium with larger molecules, which are taken to land as such units with no barrier.", "method": {"slab": "The slab was cut from the crystal at rev-vdW-DF2's lattice (a = 5.556, b = 3.295, c = 6.265 Å), and is 7.4 Å thick, with its lowest 50% of atoms held and Si outermost. In rev-vdW-DF2 it had the lowest surface energy, by only 1 to 3%, of 38 endings of 9 low-index faces that aren't polar, each in its smallest cell, at chemical potentials midway between those of the film's equilibria with its two neighbouring solids.", "dft": "Plane-wave PAW DFT in our DFT code. Each adsorbed fragment and each step was calculated alone on a slab about 11 to 14 Å wide. Learned potentials proposed poses and paths, and rev-vdW-DF2 gave the structures and the adsorbates' harmonic vibrations. r²SCAN+rVV10, optB88-vdW and RPBE are single points on those. optB88-vdW is close kin to rev-vdW-DF2, so their agreement shows little. RPBE has no dispersion, and can leave a molecule unbound on those structures, which acts as a false barrier to its landing, so its kinetics means little for bulky precursors.", "network": "The steps were listed by rule: the loss of each ligand, the scissions of small fragments, chosen transfers of H and of ligands, and the ways to volatile products. A step outside that list may be faster. A metal complex or silane that any of our cycles doses is taken only in the pose in which it lands, even where a step makes it on the face. Some have a form that is lower by 0.2 to about 2 eV, so such a step can be far too slow. No step here joins C* to C2*, which can matter. ", "rates": "Harmonic transition-state theory, on the adsorbates' own modes less a saddle's lowest, with those under 50 cm⁻¹ raised to that, and ideal gases with their full entropy. There's no tunnelling, and equivalent paths count once. Diffusion and a molecule's landing in its adsorbed state are assumed to have no barrier. An atom joins or leaves a solid, with no barrier, as a bare adatom. On a flat face a lone one usually lies well above the solid, so the last ligand may leave more easily at a real step or island. A metal atom can also do so with one of the face's O, as at a kink, and in a further run with one halogen. Either can give etching, which may or may not be real. Where DFT's layers of a compound film's own elements, or of Al or Zn, gather into islands, atoms also pass straight between those and the solids, which can speed etching as well as growth, though a step's values are a lone adatom's. Other atoms first have to leave theirs.", "simulation": "Our own mean-field rate equations, with 15 sites a nm² and nothing fitted to measurements, ran from the clean face for up to 100 cycles. Residues can go on building up for thousands, so even a growth that isn't marked as still changing may later fall, or stop. By-products never return, one with a metal, Si or B but no C or H leaves no faster than its vapour pressure in that functional allows (where it isn't also a reactant, and the calculated solids and 100 Pa of O2 can make it up; RPBE's is often many powers of ten above the others', and can give false etching), and the face keeps its structure. In a cycle, residues stay on top and block the face, and a solid that their chemical potentials favour is only noted. The precursor was also run by itself, on the steps that all its cycles on this face share, and once more with its metal's carbides, nitrides, oxides and phosphides free to grow and one atomic layer of the film within reach. Any carbon of its own can also become graphite, with no barrier, in a third such run, and in no other. In those three its own O, and its N except on a nitride, are crowded as its other fragments are. No other solid has a surface of its own, so the model can miss the growth of an oxide that ends a real window. The cycles ended sooner only where they repeated exactly, or were very slow to integrate. Any others are marked as still changing if their deposit varied by over 5% plus 0.005 atoms a nm² in the last 30, unless they swing. A swing's mean can depend on the time steps. The metal and each calculated compound of the film's two elements can grow, with no barrier to nucleation or to mixing, though a bare metal atom reaches a compound only through its pure solid, and one atomic layer of the earlier film can react in each cycle, or in the whole of a reactant's run by itself. Many windows rest on that depth. Si or B that nothing takes up stays adsorbed, so its dose limits itself by assumption. Bare foreign adatoms that are under 1e-20 a site name no solid, unless the face also holds islands of them, or bare carbon chains.", "crowding": "A fragment's binding weakens as in DFT's layers of it, or of one with the same two or more atoms other than H, and steeply beyond the densest, which a small cell can make too sharp for a large ligand. Any other, and NH3, is raised by the layer's spreading pressure times its van der Waals footprint, and if it's volatile by at most its binding. Any attraction in DFT's layers is left out, unless single atoms gather into islands. A gas with a calculated vapour pressure counts as volatile above 1e-4 Pa, a sharp switch that can itself start or stop the growth. Only this cycle's own layers lend their curves, so another cycle on this face may crowd the same fragment differently. A molecule that may lie on top of the layer takes almost no room, so one that evaporates slowly can pile up past a layer. A metal complex's saddle is raised as its reactants are, and any other by the mean of its two sides. There are no hydrogen bonds between unlike species, so NH3 and H2O are hindered too much. In 5678 of our rev-vdW-DF2 calculations of a fragment or a saddle in a layer of another, made after this rule was chosen, the mean rise was 0.52 eV, and 0.80 eV by this rule, whose mean error was 0.50 eV (77% of the rises' mean size). 40% of those layers were of O, CO, Cl or F, and 75% on pure metals. A full layer can jam, since a step's products need their whole size in it, which can give a false lack of growth. Growth can be very sensitive to those sizes: making one residue 7% smaller cut one cycle's a hundredfold, and giving fragments that differ only in H their own sizes, in place of one, moved some onsets by over 200 K, in several functionals alike. The model also assumes that H crowds only H, that bare metal atoms crowd only each other, that a co-reactant's own O, N, halogen, Si, B, Al or Zn species crowd only each other (but for O beside a halide or oxide precursor), and that all the rest crowd each other. In DFT's layers those groups do crowd each other. The assumption stands in for a real layer's defects and for reactions on top of it, so the groups' amounts can add up to more than a real face holds. One further run has a single group."}, "checks_against_measurements": ["This model missed our pass mark against published processes (70% of each outcome right, and temperatures within 50 K, better than guessing their median and 75% in order). So did an earlier version, whose cases guided its changes. It ran at its own doses, on flat faces, and is fitted to no case, but wasn't built blind to any. Growth counted, self-limited or not, at any temperature that the paper tried, unless one foreign solid stayed favoured. The figures are rev-vdW-DF2's. Its new cases are too few for a pass. Of 6 processes that grew the metal, it grew it in 3, but all of those are just old cases with one more dose. In 6 that grew an oxide or a nitride, it grew no metal, but nothing else either. For 7 precursors, its temperatures of decomposition were a mean 219 K from the published ones (42% of the absolute temperature; +162 K with its sign), or 120 K (23%; +40 K) if their carbon can become graphite, against 85 K for guessing their median. Many of the published ones are only upper bounds, and one is disputed. On the old cases, which are no test of the changes, it grew the metal in 19 of the 24 that did (RPBE in 4, and rev-vdW-DF2 in 2 if every adsorbate crowds every other), and wrongly in 3 of the 11 that didn't. It was off by 78 K (16%; +58 K) in 18 lowest reported temperatures of growth, against 47 K for guessing, and by 267 K (50%; +255 K) in 8 of decomposition, or 126 K (24%; +37 K) with graphite, against 86 K. Temperatures outside 50 to 650 °C count as those ends, and without graphite 9 of the 15 precursors didn't decompose below 650 °C. Most of the processes that grew the metal burn the ligands of Ru, Rh or Ir, and none confirms the model's growth from a chloride, or of a silicide or an aluminide.", "Against the tabulated enthalpies of 26 whole reactions of 12 precursors (halides, carbonyls and RuO₄), for each molecule of precursor, the mean absolute error was 1.57 eV (47% of the mean size) in rev-vdW-DF2, 1.59 (47%) in r²SCAN+rVV10, 1.94 (57%) in optB88-vdW and 1.76 (52%) in RPBE. Every one was too far uphill in every method, so the methods' spread doesn't show this error. VASP repeated three of them in all but RPBE, and was a further 0.05 to 0.36 eV uphill (2% to 13% of the error). In rev-vdW-DF2, 93 differences between them of over 0.3 eV (5.1 on average) were 15% off, and 95% had the right sign. So rev-vdW-DF2 missed our pass mark (0.5 eV and 15%). For 3 that burn two precursors' ligands, the mean absolute error was 5.53 eV (8.9% of the mean size) in rev-vdW-DF2, 4.46 (7.1%) in r²SCAN+rVV10, 5.67 (9.1%) in optB88-vdW and 4.88 (7.8%) in RPBE. So rev-vdW-DF2 missed our pass mark (the same).", "Against 15 barriers of small molecules on Ru, Rh, Ir and NiAl, derived from measurements (three are those of functionals that match molecular beams, one of them RPBE), the mean absolute error was 0.41 eV (46% of the mean size) in rev-vdW-DF2, 0.50 (55%) in r²SCAN+rVV10, 0.35 (39%) in optB88-vdW and 0.16 (18%) in RPBE. On average rev-vdW-DF2 put the 7 from the gas 0.56 eV (77%) too low, the 5 splittings on the surface 0.29 eV (31%) too low and the 3 recombinations 0.28 eV (22%) too high. In rev-vdW-DF2, 29 differences between them of over 0.2 eV (0.87 on average) were 58% off, and 86% had the right sign. So rev-vdW-DF2 missed our pass mark (0.2 eV and 25%, with differences under 50% off and 85% right in sign). RPBE met it. Trends between faces are barely tested. No measured case had a halogen, a precursor or a large ligand, or was on Mo or a silicide.", "Against 9 binding energies of H, O and small molecules on Ru, Rh and Ir, derived from measurements, the mean absolute error was 0.33 eV (29% of the mean size) in rev-vdW-DF2, 0.49 (43%) in r²SCAN+rVV10, 0.33 (29%) in optB88-vdW and 0.29 (25%) in RPBE. In rev-vdW-DF2, all of them were too strong. RPBE's error is mostly that of NH₃ and two alkanes, which it binds too weakly or not at all. In rev-vdW-DF2, 7 differences between them of over 0.2 eV (0.61 on average) were 25% off, and 100% had the right sign. So rev-vdW-DF2 missed our pass mark (0.2 eV and 25%, with differences under 50% off and 85% right in sign). Trends between faces are barely tested. No measured case had a halogen, a precursor or a large ligand, or was on Mo or a compound."], "this_network": {"fragments": 47, "steps": {"with a saddle": 60, "with no saddle on their lowest proposed path": 8, "with an estimated top": 4, "dropped, since a fragment of theirs falls apart by itself": 1}, "layers": 12}, "how_steps_are_given": "Each functional's list is the reaction energy and the barrier (electronic, in eV), and log10 of the rate constant per second at 200, 300 and 400 °C. All are for the bare face, and count from reactants that lie apart, so crowding changes them. A rate is the constant times each reactant's coverage, and a landing's is for one site at its dose's pressure. The bonds and the prefactor are rev-vdW-DF2's, and the prefactor goes with the electronic barrier at 300 °C. The lists of fastest steps rank only scissions, chosen transfers and desorption, and not additions or most other reverse steps, which may be faster.", "cycle": {"simulation": "rev-vdW-DF2's at 150 °C", "outcome": "self-limited growth, off the film's composition, with solid C favoured", "its last cycle's balance for each Ir atom, to two figures, without traces but with side reactions, which an endless supply of gas can make huge": "0.5 [IrCl3]2(g) + 0.45 SiH3CH3(g) → Ir(s) + 0.26 SiCl3CH3(g) + 0.2 SiHCl3(g) + 0.093 C2H4(g) + 0.14 Cl2(g) + 1.4 HCl(g)", "route": "One closed route along that cycle's net flows, for one unit of Ir. Others run beside it, so its net reaction needn't be the balance.", "net": {"reaction": "1/2 [IrCl3]2(g) + 1/2 SiH3CH3(g) → Ir(s) + 1/2 SiCl3CH3(g) + 3/2 HCl(g)", "electronic energy, and free energy at 200, 300 and 400 °C with each gas at 1 bar, in eV": {"rev-vdW-DF2": [-3.22, -3.81, -3.93, -4.04], "r²SCAN+rVV10": [-3.39, -3.98, -4.1, -4.21], "optB88-vdW": [-3.04, -3.62, -3.74, -3.86], "RPBE": [-2.97, -3.56, -3.67, -3.79]}, "agreement": "The functionals agree on the sign at 300 °C, where they differ by up to 0.43 eV, or 11% of its mean size.", "by_other_methods": {"about": "Enthalpy at 298 K, partly from measurement. The gases and the solid's free atoms are in each method, in Gaussians, with rev-vdW-DF2's vibrations. The atoms condense by their elements' measured enthalpies of sublimation (CRC Handbook, 2000), and a compound forms from its elements in rev-vdW-DF2. It has no spin–orbit coupling, whose lowering of a heavy atom would put deposition further downhill. No rate or simulation uses it. Against the tabulated enthalpies of 12 reductions of gaseous halides and oxides by H₂, the mean absolute error was 0.46 eV (20% of the mean size) in ωB97M-V, 0.55 (23%) in ωB97M(2) and 0.35 (15%) in CCSD(T). So ωB97M-V missed our pass mark (0.5 eV and 15%). On the 26 reactions by which the slabs' methods were checked, the mean absolute error was 0.72 eV (21% of the mean size) in ωB97M-V, 0.85 (25%) in ωB97M(2) and 0.32 (9.4%) in CCSD(T). On the 3 that burn ligands, the mean absolute error was 1.68 eV (2.7% of the mean size) in ωB97M-V, 1.68 (2.7%) in ωB97M(2) and 0.32 (2.1%) in CCSD(T) (on the 1 that gave a value). No scored case had Rh or Ir.", "enthalpy_at_25_°C_eV": {"ωB97M-V": -3.84, "ωB97M(2)": -3.23}}}, "doses": [{"dose": "IrCl3", "sum": "1/2 [IrCl3]2(g) + 1/2 SiCl2CH3* → Ir(s) + 1/2 SiCl3CH3(g) + 5/2 Cl*", "steps": [{"step": "[IrCl3]2(g) → 2 IrCl3*", "times": "1/2", "rev-vdW-DF2": [-6.7, 0.0, 3.5, 3.5, 3.4], "r²SCAN+rVV10": [-7.36, 0.0, 3.5, 3.5, 3.4], "optB88-vdW": [-6.68, 0.0, 3.5, 3.5, 3.4], "RPBE": [-4.69, 0.0, 3.5, 3.4, 2.8]}, {"step": "IrCl3* → IrCl2* + Cl*", "note": "Its lowest proposed path had no saddle. Any further barrier is the height of a pose on that path over the lowest one. In DFT further bonds parted beyond its top.", "rev-vdW-DF2": [-0.97, 0.0, 13.0, 13.1, 13.1], "r²SCAN+rVV10": [-1.05, 0.0, 13.0, 13.1, 13.1], "optB88-vdW": [-0.88, 0.0, 13.0, 13.1, 13.1], "RPBE": [-1.03, 0.0, 13.0, 13.1, 13.1], "log10_prefactor": 13.1}, {"step": "IrCl2* → IrCl* + Cl*", "rev-vdW-DF2": [-0.54, 0.02, 12.3, 12.4, 12.4], "r²SCAN+rVV10": [-0.59, 0.09, 11.6, 11.7, 11.9], "optB88-vdW": [-0.61, 0.0, 12.9, 12.8, 12.8], "RPBE": [-0.64, 0.0, 12.6, 12.5, 12.5], "bonds_at_the_saddle": "Ir–Cl 2.59 Å", "log10_prefactor": 12.5}, {"step": "IrCl* → Ir* + Cl*", "rev-vdW-DF2": [0.05, 0.32, 8.8, 9.4, 9.8], "r²SCAN+rVV10": [0.04, 0.36, 8.3, 9.0, 9.5], "optB88-vdW": [0.03, 0.34, 8.6, 9.3, 9.7], "RPBE": [-0.02, 0.36, 8.4, 9.1, 9.5], "bonds_at_the_saddle": "Ir–Cl 2.75 Å", "log10_prefactor": 12.2}, {"step": "SiCl2CH3* + Cl* → SiCl3CH3*", "times": "1/2", "note": "In DFT further bonds parted beyond its top.", "rev-vdW-DF2": [1.59, 2.36, -12.5, -8.1, -5.0], "r²SCAN+rVV10": [1.83, 2.55, -14.4, -9.7, -6.4], "optB88-vdW": [1.42, 2.36, -12.4, -8.1, -5.0], "RPBE": [1.2, 2.37, -12.6, -8.2, -5.1], "bonds_at_the_saddle": "Si–Cl 2.23 Å", "log10_prefactor": 12.7}, {"step": "SiCl3CH3* → SiCl3CH3(g)", "times": "1/2", "rev-vdW-DF2": [0.48, 0.48, 11.5, 12.2, 12.7], "r²SCAN+rVV10": [0.57, 0.57, 10.6, 11.4, 12.0], "optB88-vdW": [0.58, 0.58, 10.5, 11.4, 11.9], "RPBE": [-0.27, 0.0, 13.0, 13.1, 13.1], "log10_prefactor": 16.4}, {"step": "Ir* → Ir(s)", "reaction_energy_eV": {"rev-vdW-DF2": -1.2, "r²SCAN+rVV10": -1.33, "optB88-vdW": -1.1, "RPBE": -1.08}}]}, {"dose": "SiH3CH3", "sum": "1/2 SiH3CH3(g) + 5/2 Cl* → 1/2 SiCl2CH3* + 3/2 HCl(g)", "steps": [{"step": "SiH3CH3(g) → SiH3CH3*", "times": "1/2", "rev-vdW-DF2": [-0.39, 0.0, 5.1, 5.0, 5.0], "r²SCAN+rVV10": [-0.49, 0.0, 5.1, 5.0, 5.0], "optB88-vdW": [-0.41, 0.0, 5.1, 5.0, 5.0], "RPBE": [0.14, 0.14, 0.9, 1.4, 1.8]}, {"step": "SiH3CH3* → SiH2CH3* + H*", "times": "1/2", "rev-vdW-DF2": [-1.56, 0.04, 12.0, 12.0, 12.1], "r²SCAN+rVV10": [-1.88, 0.07, 11.7, 11.8, 11.9], "optB88-vdW": [-1.32, 0.04, 12.0, 12.1, 12.1], "RPBE": [-1.27, 0.1, 11.3, 11.5, 11.6], "bonds_at_the_saddle": "Si–H 1.52 Å", "log10_prefactor": 12.4}, {"step": "SiH2CH3* → SiHCH3* + H*", "times": "1/2", "note": "Its lowest proposed path had no saddle. Any further barrier is the height of a pose on that path over the lowest one.", "rev-vdW-DF2": [-0.27, 0.28, 10.3, 10.9, 11.3], "r²SCAN+rVV10": [-0.36, 0.3, 10.1, 10.7, 11.2], "optB88-vdW": [-0.23, 0.25, 10.7, 11.2, 11.6], "RPBE": [-0.21, 0.27, 10.5, 11.1, 11.5], "log10_prefactor": 13.4}, {"step": "SiHCH3* → SiCH3* + H*", "times": "1/2", "rev-vdW-DF2": [0.0, 0.45, 8.2, 8.9, 9.5], "r²SCAN+rVV10": [-0.06, 0.53, 7.3, 8.2, 8.9], "optB88-vdW": [0.1, 0.52, 7.4, 8.3, 9.0], "RPBE": [-0.11, 0.38, 8.9, 9.5, 10.0], "bonds_at_the_saddle": "Si–H 1.73 Å", "log10_prefactor": 12.9}, {"step": "SiCH3* + Cl* → SiClCH3*", "times": "1/2", "rev-vdW-DF2": [-0.02, 0.28, 9.6, 10.1, 10.4], "r²SCAN+rVV10": [0.02, 0.3, 9.4, 9.9, 10.3], "optB88-vdW": [-0.05, 0.27, 9.7, 10.2, 10.5], "RPBE": [0.2, 0.43, 7.9, 8.7, 9.3], "bonds_at_the_saddle": "Si–Cl 3.44 Å", "log10_prefactor": 12.5}, {"step": "SiClCH3* + Cl* → SiCl2CH3*", "times": "1/2", "rev-vdW-DF2": [0.57, 0.59, 6.2, 7.3, 8.1], "r²SCAN+rVV10": [0.64, 0.67, 5.4, 6.6, 7.5], "optB88-vdW": [0.55, 0.56, 6.5, 7.6, 8.3], "RPBE": [0.64, 0.68, 5.2, 6.5, 7.4], "bonds_at_the_saddle": "Si–Cl 2.48 Å", "log10_prefactor": 12.5}, {"step": "Cl* + H* → HCl*", "times": "3/2", "rev-vdW-DF2": [1.39, 1.47, -1.6, 1.0, 2.8], "r²SCAN+rVV10": [1.67, 1.75, -4.6, -1.4, 0.7], "optB88-vdW": [1.33, 1.43, -1.2, 1.3, 3.1], "RPBE": [1.32, 1.55, -2.4, 0.3, 2.2], "bonds_at_the_saddle": "Cl–H 1.55 Å", "log10_prefactor": 13.9}, {"step": "HCl* → HCl(g)", "times": "3/2", "rev-vdW-DF2": [0.34, 0.34, 10.9, 11.4, 11.7], "r²SCAN+rVV10": [0.39, 0.39, 10.3, 10.9, 11.4], "optB88-vdW": [0.36, 0.36, 10.6, 11.2, 11.6], "RPBE": [0.0, 0.0, 13.0, 13.1, 13.1], "log10_prefactor": 14.4}]}]}, "competing_reactions": {"fastest_steps_of_each_reactant_and_ligand": {"IrCl3*": [{"step": "IrCl3* → IrCl2* + Cl*", "values": "as above"}, {"step": "IrCl3* + Si* → IrCl2* + SiCl*", "rev-vdW-DF2": [-0.76, 0.33, 9.3, 9.9, 10.3], "r²SCAN+rVV10": [-0.81, 0.46, 8.0, 8.8, 9.4], "optB88-vdW": [-0.68, 0.26, 10.0, 10.5, 10.9], "RPBE": [-0.9, 0.1, 11.7, 11.9, 12.1], "bonds_at_the_saddle": "Ir–Cl 2.33 Å, Cl–Si 3.13 Å", "log10_prefactor": 12.8}, {"step": "IrCl3* + SiH3* → IrCl2* + SiH3Cl*", "note": "Its top isn't a converged saddle, but is held where a learned potential's was.", "rev-vdW-DF2": [0.68, 0.68, 7.3, 8.7, 9.7], "r²SCAN+rVV10": [0.91, 0.91, 4.8, 6.7, 8.0], "optB88-vdW": [0.59, 0.59, 8.2, 9.5, 10.4], "RPBE": [0.5, 0.5, 9.3, 10.3, 11.1], "log10_prefactor": 14.7}, {"step": "IrCl3* → IrCl3(g)", "rev-vdW-DF2": [4.75, 4.75, -31.7, -23.1, -17.0], "r²SCAN+rVV10": [4.98, 4.98, -34.2, -25.1, -18.8], "optB88-vdW": [4.71, 4.71, -31.3, -22.7, -16.7], "RPBE": [3.36, 3.36, -16.8, -10.8, -6.6], "log10_prefactor": 18.7}], "SiH3CH3*": [{"step": "SiH3CH3* → SiH3CH3(g)", "rev-vdW-DF2": [0.39, 0.39, 11.5, 12.1, 12.4], "r²SCAN+rVV10": [0.49, 0.49, 10.4, 11.2, 11.7], "optB88-vdW": [0.41, 0.41, 11.3, 11.9, 12.3], "RPBE": [-0.14, 0.0, 13.0, 13.1, 13.1], "log10_prefactor": 15.5}, {"step": "SiH3CH3* → SiH2CH3* + H*", "values": "as above"}, {"step": "SiH3CH3* → SiH3* + CH3*", "note": "In DFT further bonds parted beyond its top.", "rev-vdW-DF2": [-1.53, 1.51, -3.6, -0.8, 1.1], "r²SCAN+rVV10": [-1.81, 1.5, -3.5, -0.7, 1.2], "optB88-vdW": [-1.36, 1.61, -4.6, -1.7, 0.4], "RPBE": [-1.3, 1.75, -6.1, -2.9, -0.7], "bonds_at_the_saddle": "C–Si 2.38 Å", "log10_prefactor": 12.5}]}, "the_precursor_alone": {"about": "One dose and purge of the precursor on the clean face at 400 °C, in rev-vdW-DF2's simulation.", "gases_given_off_less_taken_up_per_nm2": {"Cl2(g)": 6300, "[IrCl3]2(g)": -2000, "IrCl3(g)": -230, "SiCl4(g)": 4.7, "SiCl2(g)": 0.33, "Cl(g)": 0.045}, "left_on_each_nm2": {"Cl*": 9.1, "SiCl3*": 2.5}, "doubt": "For its gases to leave at 400 °C, the model's crowding has to weaken their binding: Cl2's by at least 2.2 eV. On a real face they may stay, or react in another way.", "one_of_its_routes": "[IrCl3]2(g) → 2 Ir(s) + 3 Cl2(g)", "steps": [{"step": "[IrCl3]2(g) → 2 IrCl3*", "values": "as above"}, {"step": "IrCl3* → IrCl2* + Cl*", "times": "2", "values": "as above"}, {"step": "IrCl2* → IrCl* + Cl*", "times": "2", "values": "as above"}, {"step": "IrCl* → Ir* + Cl*", "times": "2", "values": "as above"}, {"step": "2 Cl* → Cl2(g)", "times": "3", "note": "No minimum was found for Cl2*, whose pieces stand for it.", "rev-vdW-DF2": [4.46, 4.46, -31.6, -23.4, -17.8], "r²SCAN+rVV10": [4.99, 4.99, -37.2, -28.1, -21.7], "optB88-vdW": [4.48, 4.48, -31.8, -23.6, -17.9], "RPBE": [4.0, 4.0, -26.7, -19.4, -14.3], "log10_prefactor": 15.8}, {"step": "Ir* → Ir(s)", "times": "2", "values": "as above"}]}, "by_thermodynamics": {"about": "Each reactant's most favourable overall reaction by itself or with the film, whatever its rate, among the calculated solids and this network's gases, by rev-vdW-DF2's free energy at 300 °C.", "IrCl3": {"reaction": "13/4 IrSi(s) + [IrCl3]2(g) → 7/4 Ir3Si(s) + 3/2 SiCl4(g)", "electronic energy, and free energy at 200, 300 and 400 °C with each gas at 1 bar, in eV": {"rev-vdW-DF2": [-6.46, -6.62, -6.64, -6.67], "r²SCAN+rVV10": [-6.82, -6.98, -7.01, -7.03], "optB88-vdW": [-6.25, -6.4, -6.43, -6.46], "RPBE": [-6.01, -6.16, -6.19, -6.21]}, "agreement": "The functionals agree on the sign at 300 °C, where they differ by up to 0.82 eV, or 12% of its mean size."}, "SiH3CH3": {"reaction": "SiH3CH3(g) → SiC(s) + 3 H2(g)", "electronic energy, and free energy at 200, 300 and 400 °C with each gas at 1 bar, in eV": {"rev-vdW-DF2": [-0.01, -1.2, -1.38, -1.57], "r²SCAN+rVV10": [0.08, -1.11, -1.29, -1.48], "optB88-vdW": [0.03, -1.17, -1.35, -1.53], "RPBE": [0.6, -0.59, -0.77, -0.96]}, "agreement": "The functionals agree on the sign at 300 °C, where they differ by up to 0.61 eV, or 51% of its mean size."}}, "decomposition_in_the_gas": {"method": "Single points in Gaussian bases in our DFT code, on PBE0-D3(BJ) structures, for the single steps that a search with the learned potential OrbMol-v2 found likeliest. Saddles have transition-state theory's rates, and bonds that break without one a ceiling, from rejoining at every collision. The rates are for 10 Pa of the vapour in 100 Pa of N2, and are forward ones alone, so less is lost where the products rejoin. Surfaces, chains and routes of several steps aren't counted, and can be far faster. Against 5 measured rates of silanes' and aluminium alkyls' eliminations at high pressure, the rates were off by a mean factor of 18.1 in ωB97M-V, 19.8 in PBE0-D3(BJ) and 86.0 in r²SCAN-D4. As free-energy barriers, in ωB97M-V, 8 differences between them of over 0.2 eV (0.68 on average) were 29% off, and 100% had the right sign. So ωB97M-V missed our pass mark (tenfold, with differences under 50% off and 85% right in sign). No transition metal's rate was checked, nor the slowing at low pressure. These rates aren't in the simulation.", "IrCl3": {"fastest_at_400_°C": "IrCl3 → IrCl2 + Cl", "doubts": ["These are the rates of the route through single IrCl3 alone, and neither the vapour's rate nor a ceiling on it: at 300 °C it's mostly oligomers, which may decompose far faster by themselves."], "log10 of the calculated channels' forward rate per second at 200, 300 and 400 °C": {"ωB97M-V": [-15.7, -9.8, -5.7], "PBE0-D3(BJ)": [-18.9, -12.3, -7.8], "r²SCAN-D4": [-21.4, -14.4, -9.6], "ωB97M(2)": [-20.6, -13.8, -9.1], "CCSD(T)": [-15.9, -9.9, -5.8]}, "notes_on_the_results": {"doubts": ["The splitting of Ir2Cl6 isn't counted as decomposition. In ωB97M-V, under 0.1% of the formula units in 10 Pa are single IrCl3 at 100 °C, and 43% at 400 °C. The total lacks their reactions with each other, and the oligomers' own channels."]}}, "SiH3CH3": {"fastest_at_400_°C": "SiH3CH3 → SiHCH3 + H2", "doubts": ["This molecule is one of the check's. At 915 °C and high pressure, ωB97M-V's rate for single molecules is 1.8 times too slow."], "log10 of the calculated channels' forward rate per second at 200, 300 and 400 °C": {"ωB97M-V": [-14.1, -9.2, -5.7], "PBE0-D3(BJ)": [-12.9, -8.2, -4.9], "r²SCAN-D4": [-12.6, -7.9, -4.7], "ωB97M(2)": [-15.1, -10.0, -6.4], "CCSD(T)": [-14.6, -9.5, -6.0]}}}}, "simulated_growth": {"about": "Simulated every 25 °C. Growth is the metal's atoms a nm² in the last cycle, and counts from 0.15. It's unlimited, as in chemical vapour deposition, if it's over 30 or if a dose of the precursor by itself still deposits over a quarter as much after 200 to 1,900 s of it, on the shared steps, which lack any traps or routes that this cycle's add. That deposit may then still be changing, by tenfold or more. What one reactant deposits otherwise is named at about that share, and etching is a net loss of the metal. Such rates assume an endless supply of gas. Self-limited growth needn't be saturated, since the cycle may clear the residues that stop a reactant by itself. A window is where growth is self-limited, the metal's share of the deposit is within 9 at.% of the film's, the precursor doesn't go on depositing with its residues, and no foreign solid is named. One is named only if it's favoured at the end of every dose (in unlimited growth, of the precursor's), among the elements and the incomplete set of compounds, nearly all binary, that were calculated. The face also has to hold over one atom a nm² of each of its foreign elements, even if only in whole ligands, so a solid may be favoured within a window too. Of several, the one that gains most for each of its atoms is named, though another may be more stable. Wherever growth passed those tests as self-limited, up to five cycles were also run with the precursor's dose 100 times as long, and likewise with that of any co-reactant with Al or Zn. The precursor's part of a deposit is its metal, and that co-reactant's is all the rest. Unless that part was then under 4.5 atoms a nm², or under 7.5 times the usual growth, whole runs followed with the dose 10 and 100 times as long, and one that swings gives its mean. A rise from one length to the next is steep if each usual dose's length adds over 0.15 atoms a nm², and over a quarter of the usual growth. Growth doesn't count as self-limited where that part passes 45 atoms a nm² (80 for the precursor on a metal, with a co-reactant of Si or B, or with one of Al or Zn where the precursor alone deposits under 0.15) with or after a steep rise, even if it then levels off. Where the hundredfold dose gave under 45, but over 13.5 and over 22.5 times the usual growth, a dose 1,000 times as long was run too, which counts only if its own rise is steep. All those runs start from the clean face, which a longer dose can poison sooner, so a rise can be missed. The amounts are given up to 400 °C, and not for the further runs. All four functionals put every checked deposition from a halide, a carbonyl or RuO4 too far uphill, by about half of its enthalpy's mean size, so a lack of growth, or etching, may be false even where they agree.", "doubt": "At 300 to 650 °C in rev-vdW-DF2; 300 to 375 °C in r²SCAN+rVV10; 275 to 325 and 525 to 650 °C in optB88-vdW the deposit's ratio of Si to Ir is over an eighth off 1, so some or all of it is another silicide or the metal, though it counts as IrSi. Any metal from the precursor by itself grows at this compound face's rates, though it would soon cover the face, so such growth may be false. In rev-vdW-DF2, if it is as volatile as IrI3, IrCl3's dose is over 10,000 times its vapour pressure at 50 to 600 °C, so it would probably just condense there. The model doesn't let it, so any growth there may be false. In rev-vdW-DF2 at 225 to 300 °C a dose converts or removes nearly all of the main solid in the one layer within reach, so with a deeper reach it might go on. Near or below the simulated amounts of Cl*, DFT's layers rebuild the face or react, so their saturation is unsure, and a real face may go on reacting.", "rev-vdW-DF2": {"outcomes": {"50 to 75 °C": "no growth of IrSi", "100 °C": "no growth of IrSi, with solid C favoured", "125 to 175 °C": "self-limited growth, off the film's composition, with solid C favoured", "200 °C": "unlimited growth, off the film's composition, with solid C favoured", "225 °C": "unlimited growth, with solid C favoured; a dose converts or removes nearly all of the main solid within reach, so the amounts may depend on that assumed depth", "250 to 300 °C": "unlimited growth; a dose converts or removes nearly all of the main solid within reach, so the amounts may depend on that assumed depth", "325 to 650 °C": "unlimited growth"}, "°C": [100, 150, 200, 250, 300, 350, 400], "Ir in a cycle": [0.057, 0.65, 5.8, 30, 180, 930, 4200], "Si in a cycle": [0, 0, 2.5, 31, 210, 1200, 5400], "Ir from the precursor alone": [0, 0.066, 1.5, 20, 160, 920, 4200], "atoms a nm² in a cycle with longer doses of IrCl3": {"150 °C": {"times as long": [1, 10, 100], "Ir": [0.65, 1.2, 7.0]}, "175 °C": {"times as long": [1, 10, 100], "Ir": [2.5, 5.6, 36]}}, "at_100_°C_where_the_cycles_give_no_growth": {"left_on_each_nm2": {"Cl*": 10, "SiCl3*": 2.1, "SiCl2CH3*": 1.1, "H*": 0.074}, "most_limiting_step": "SiH3CH3* → SiH2CH3* + H*, in the dose and purge of SiH3CH3. Its barrier on the bare face is 0.04 eV. Made ten times faster both ways, it raises the growth a few cycles later from 0.058 to 0.24, the most of 13 tried that pile up no residue. Over the last 20 of 200 more cycles the mean growth is 0.16 with that haste, and 0.059 without."}}, "r²SCAN+rVV10": {"outcomes": {"50 to 125 °C": "no growth of IrSi", "150 °C": "self-limited growth, off the film's composition, with solid C favoured", "175 to 225 °C": "self-limited growth, off the film's composition", "250 °C": "unlimited growth, off the film's composition", "275 °C": "unlimited growth, with solid C favoured; a dose converts or removes nearly all of the main solid within reach, so the amounts may depend on that assumed depth", "300 °C": "unlimited growth; a dose converts or removes nearly all of the main solid within reach, so the amounts may depend on that assumed depth", "325 to 375 °C": "unlimited growth", "400 to 650 °C": "unlimited growth, off the film's composition"}, "°C": [100, 150, 200, 250, 300, 350, 400], "Ir in a cycle": [0.016, 0.17, 1.3, 7.9, 42, 250, 1300], "Si in a cycle": [0, 0, 0, 2.4, 50, 340, 1900], "Ir from the precursor alone": [0, 0.0057, 0.19, 3.3, 34, 240, 1300], "atoms a nm² in a cycle with longer doses of IrCl3": {"200 °C": {"times as long": [1, 10, 100], "Ir": [1.3, 2.9, 20]}, "225 °C": {"times as long": [1, 10, 100], "Ir": [3.7, 11, 86]}}, "at_125_°C_where_the_cycles_give_no_growth": {"left_on_each_nm2": {"Cl*": 10, "SiCl3*": 2.3, "SiCl2CH3*": 0.93, "H*": 0.83}, "most_limiting_step": "SiH3CH3* → SiH2CH3* + H*, in the dose and purge of SiH3CH3. Its barrier on the bare face is 0.07 eV. Made ten times faster both ways, it raises the growth a few cycles later from 0.057 to 0.16, the most of 12 tried that pile up no residue. Over the last 20 of 200 more cycles the mean growth is 0.17 with that haste, and 0.062 without."}}, "optB88-vdW": {"outcomes": {"50 °C": "no growth of IrSi", "75 to 125 °C": "no growth of IrSi, with solid C favoured", "150 to 200 °C": "self-limited growth, off the film's composition, with solid C favoured", "225 °C": "growth, with solid C favoured; the deposit rises steeply with a longer dose of IrCl3, to several layers", "250 to 300 °C": "unlimited growth; a dose converts or removes nearly all of the main solid within reach, so the amounts may depend on that assumed depth", "325 °C": "unlimited growth", "350 to 500 °C": "unlimited growth, off the film's composition", "525 to 650 °C": "unlimited growth"}, "°C": [100, 150, 200, 250, 300, 350, 400], "Ir in a cycle": [0.039, 0.53, 4.2, 18, 85, 440, 2100], "Si in a cycle": [0, 0, 2.4, 20, 120, 650, 3000], "Ir from the precursor alone": [0, 0.023, 0.52, 7.5, 67, 420, 2000], "atoms a nm² in a cycle with longer doses of IrCl3": {"200 °C": {"times as long": [1, 10, 100], "Ir": [4.2, 9.5, 56], "Si": [2.4, 1.7, 2.0]}, "225 °C": {"times as long": [1, 10, 100], "Ir": [8.4, 28, 210], "Si": [8.5, 8.7, 11]}}, "still_changing_in_the_last_cycle": "75 °C", "earlier_cycles_that_did_grow_where_the_last_doesn't,_if_ten_or_more": {"125 °C": 20}, "at_125_°C_where_the_cycles_give_no_growth": {"left_on_each_nm2": {"Cl*": 10, "SiCl2CH3*": 3.0, "H*": 0.17, "SiClCH3*": 0.16}, "most_limiting_step": "SiH3CH3* → SiH2CH3* + H*, in the dose and purge of SiH3CH3. Its barrier on the bare face is 0.04 eV. Made ten times faster both ways, it raises the growth a few cycles later from 0.14 to 0.42, the most of 12 tried that pile up no residue. Over the last 20 of 200 more cycles the mean growth is 0.42 with that haste, and 0.14 without."}}, "RPBE": {"outcomes": {"50 to 75 °C": "no growth of IrSi", "100 to 150 °C": "unlimited growth, off the film's composition", "175 °C": "unlimited growth, off the film's composition, with solid C favoured", "200 to 650 °C": "unlimited growth, off the film's composition"}, "°C": [100, 150, 200, 250, 300, 350, 400], "Ir in a cycle": [0.39, 12, 170, 1600, 9400, 38000, 84000], "Si in a cycle": [0, 0, 0.98, 39, 89, 150, 230], "Ir from the precursor alone": [0.39, 12, 170, 1600, 9400, 38000, 84000], "at_75_°C_where_the_cycles_give_no_growth": {"left_on_each_nm2": {"Cl*": 7.6, "SiCl3*": 3.2, "SiCl2CH3*": 0.052}, "most_limiting_step": "2 Cl* → Cl2(g), in the dose and purge of IrCl3. Its barrier on the bare face is 4.00 eV. Made ten times faster both ways, it raises the growth a few cycles later from 0.055 to 0.2, the most of 6 tried that pile up no residue. Over the last 20 of 200 more cycles the mean growth is 0.2 with that haste, and 0.055 without."}}, "rev-vdW-DF2, if every adsorbate crowds every other": {"50 to 150 °C": "no growth of IrSi", "175 to 550 °C": "unlimited growth, off the film's composition", "575 to 650 °C": "unlimited growth"}, "rev-vdW-DF2, if a metal atom can join or leave the film with one halogen, as at a kink": {"50 to 75 °C": "no growth of IrSi", "100 °C": "no growth of IrSi, with solid C favoured", "125 to 175 °C": "self-limited growth, off the film's composition, with solid C favoured", "200 °C": "unlimited growth, off the film's composition, with solid C favoured", "225 °C": "unlimited growth, with solid C favoured; a dose converts or removes nearly all of the main solid within reach, so the amounts may depend on that assumed depth", "250 to 300 °C": "unlimited growth; a dose converts or removes nearly all of the main solid within reach, so the amounts may depend on that assumed depth", "325 to 650 °C": "unlimited growth"}}, "one_simulated_cycle": {"about": "Cycle 100 of rev-vdW-DF2's simulation at 150 °C, on each nm². Only the largest amounts are given.", "doses": [{"dose": "IrCl3", "gases_given_off_less_taken_up": {"[IrCl3]2(g)": -0.32, "HCl(g)": 0.21, "SiCl3CH3(g)": 0.11, "Cl2(g)": 0.093, "C2H4(g)": 0.022, "CH3(g)": 0.0077}, "left_after_its_purge": {"Cl*": 10, "SiCl2CH3*": 2.5, "SiCl3*": 0.62}, "change_in_solids": {"Ir(s)": 0.65}}, {"dose": "SiH3CH3", "gases_given_off_less_taken_up": {"HCl(g)": 0.67, "SiH3CH3(g)": -0.29, "SiHCl3(g)": 0.13, "SiCl3CH3(g)": 0.059, "C2H4(g)": 0.038}, "left_after_its_purge": {"Cl*": 9.2, "SiCl2CH3*": 2.5, "SiCl3*": 0.35, "SiCl2*": 0.27, "H*": 0.22, "SiClCH3*": 0.17}, "change_in_solids": {}}]}, "simulated_window_up_to_400_°C": {"rev-vdW-DF2": "none", "r²SCAN+rVV10": "none", "optB88-vdW": "none", "RPBE": "none", "agreement": "No functional has one.", "rev-vdW-DF2, if every adsorbate crowds every other": "none", "rev-vdW-DF2, if a metal atom can join or leave the film with one halogen, as at a kink": "none", "self-limited growth, without the window's other conditions": {"rev-vdW-DF2": "125 to 175 °C", "r²SCAN+rVV10": "150 to 225 °C", "optB88-vdW": "150 to 200 °C", "RPBE": "none"}}}